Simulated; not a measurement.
{"formula": "CuMgRhF6", "space_group": "P4_2nm", "property": "piezoelectric response", "method": {"name": "r²SCAN, from the Berry phases and stresses of strained cells, the Born charges and the vibrations at Γ, at 0 K", "program": "dft", "known_error": "In our tests of r²SCAN on three crystals like wurtzite, d₃₃ was 2 to 20% from the measured one, and a soft crystal's coefficients, or those whose electrons' and atoms' parts largely cancel, can be much further off."}, "notes": ["The coefficients are the independent ones of one domain, in Voigt's notation, with x along a and y in the plane of a and b. e is for a held strain, and d for a free crystal. Both change sign in the inverted crystal.", "The remaining notes are on the crystal's structure and ground state.", "r²SCAN puts Cu's and Ag's filled d levels too high, so such a compound's gap is typically 1 to 2 eV too narrow, and can close."], "structure": {"cell": {"a": 4.743, "c": 9.465}, "sites": [["Cu", "2a", 0, 0, 0], ["Mg", "2a", 0, 0, 0.3308], ["Rh", "2a", 0, 0, 0.6656], ["F", "4c", 0.1903, 0.1903, 0.4995], ["F", "4c", 0.1988, 0.1988, 0.1718], ["F", "4c", 0.2032, 0.2032, 0.8253]], "relaxed_in": "r²SCAN", "starting_structure": "a calculated one from the Alexandria database"}, "values": {"largest_longitudinal_e_C_per_m2": 0.48, "largest_longitudinal_d_pC_per_N": 7.0, "largest_shear_d_pC_per_N": 18.2, "size_of_hydrostatic_d_pC_per_N": 1.0, "largest_longitudinal_g_mV_m_per_N": 55.2, "largest_thickness_coupling_k2_percent": 1.5, "largest_shear_thickness_coupling_k2_percent": 5.6, "largest_clamped_film_e31f_C_per_m2": 0.74, "largest_harvesting_figure_GPa": 4.2, "e_C_per_m2": {"e15": -0.47, "e31": 0.03, "e33": 0.48}, "d_pC_per_N": {"d15": -18.2, "d31": -2.1, "d33": 5.3}, "elastic_constants_GPa": {"C11": 118, "C12": 95.7, "C13": 92.4, "C33": 166, "C44": 25.6, "C66": 69.6}}, "ground_state": {"method": "r²SCAN", "program": "dft", "energy_above_hull_meV_per_atom": 109, "magnetic_order": "none"}, "notes_on_the_results": {"notes": ["The longitudinal e is largest in size along c, at +0.48 C/m². Of that, +0.20 comes from the electrons with the atoms held, and +0.28 from the atoms' shifts, to which the vibration at 375 cm⁻¹ (58% F and 36% Mg, by kinetic energy) gives +0.23.", "A plate's most nearly longitudinal thickness vibration has a coupling k² of up to 1.5%, with the plate's normal along c. Along it, the static permittivity with the cell held is 10.5, and the stiffness against stretching is 166 GPa. A shear thickness vibration's k² is up to 5.6%, with the normal along any direction normal to c. Its motion is along (x, y, z) = (0.00, 0.00, 1.00) if the normal lies along x, with an e of 0.47 C/m² in size and a stiffness at zero field of 25.6 GPa. The static permittivity along that normal is 16.1.", "In a film that its substrate holds in the plane, the transverse coefficient e₃₁,f, which is the charge on its faces for a stretch in the plane, is up to 0.74 C/m² in size, with the film's normal along (x, y, z) = (0.86, 0.00, 0.51). With that normal, e₃₁,f is +0.74 C/m² for a stretch along (x, y, z) = (−0.51, 0.00, 0.86), against +0.19 for one across that. Of the +0.74, +0.66 comes from the electrons with the atoms held, and +0.08 from the atoms' shifts, to which the vibration at 278 cm⁻¹ (74% F and 21% Mg, by kinetic energy) gives +0.28. The harvesting figure e₃₁,f²/ε is up to 4.2 GPa, with the normal along (x, y, z) = (0.85, 0.00, 0.53), where the film's relative permittivity is 14.6.", "In size, the largest longitudinal d is 7.0 pC/N, along any direction 59° from c. The largest voltage coefficient g of a plate with electrodes on its faces, which is d over the free crystal's permittivity, both along its normal, is 55.2 mV m/N, along c. The largest shear coefficient of any cut is 18.2 pC/N in size, with the field along any direction normal to c, and the shear in a plane that contains the field. The hydrostatic coefficient, which is the polarisation that an equal pressure on all sides gives, is 1.0 pC/N in size. For a field along the polar axis, in whichever sense gives the larger result, the least of the three principal strain coefficients is −2.1 pC/N."]}, "run_times": {"this_property": ["r²SCAN DFPT Γ-point phonons, permittivity and Born charges with their ground state (18 atoms, 192 k-points, further k-points of its own for the field's response): 6.3 min on 16 vCPUs (Intel Xeon).", "r²SCAN single point with Berry-phase polarisation, 5 runs (18 atoms, 500 k-points): 20 to 54 s each on 16 vCPUs (Intel Xeon), summing to 3.0 min.", "Together these used 2.5 vCPU-hours."]}}